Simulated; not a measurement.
{"material": "amorphous SiO₂/largely crystalline HfO₂ with an oxide layer of 75% Ga and 25% Eu", "family": "dipole layers between amorphous silica and largely crystalline hafnia", "design": {"dopant": "Eu", "codopant": "Ga", "share": 75}, "added_cations_1e14_per_cm2": {"Eu": 1.81, "Ga": 5.44}, "method": "Learned potentials made this structure. NEP89 quenched the two films, and PET-MAD relaxed them, and then, with every mass set to 25 u, melted the middle of the stack at 5000 K, held it at 3200 K for 4.5 ps, cooled it to 1400 K in 9 ps and then to 100 K, and relaxed it. r²SCAN in VASP at 420 eV (PAW, Γ point, dipole correction) then relaxed it for up to 12 steps, towards 0.12 eV/Å. Atoms tagged 0 stayed where the potentials put them, and those tagged 2 moved as one body. A threshold shift is the vacuum step of a blank, which is the same stack with a layer of HfO₂, less this stack's. The learned potential is poor for open 4f shells, so it melted Y in place of Eu, and only the DFT relaxation tells the two apart. There Eu is trivalent, with its 4f electrons held in the core, so their levels are left out of the gap. Our DFT code has no PAW file of Eu, Gd or Yb with 4f in the core, so VASP calculated these cells. The undoped ones are our DFT code's.", "check_against_measurements": "This method missed its check: for six elements, differences between mean shifts were 0.32 V off, where 0.25 was allowed and predicting no change gives 0.44. That supports a large change's direction, and not its size. The other quantities are unchecked. No measured shift was compared for Eu. No measured shift was compared for Ga.", "limits": "There is no silicon channel, gate metal or fixed charge, and the layer was put at the interface by hand. The potentials have no explicit long-range electrostatics. PET-MAD's energies favour large dipoles more than r²SCAN's do, so it probably exaggerates differences between layers. The slab's free faces can set its gap. The melt's height is fixed by an assumed volume for each oxide, which the added thickness mostly repeats.", "note": "This is one small glass. Its step scatters from glass to glass by 0.6 to 1.2 V, depending on the layer, so only the mean of many is a prediction. A state's shares are of its weight inside VASP's PAW spheres, and another division would give other shares.", "zero_of_the_shifts": "The blank only adds HfO₂ to HfO₂, which should shift nothing, yet its vacuum step lies 0.26 ± 0.05 V from that of the stack with no layer, for an unknown cause. So the zero of these shifts is unsure by about that much, and those from the blank were mostly more negative than the measured ones. This layer's mean shift is negative from the blank and positive from the stack with no layer, so the calculation doesn't show which way it moves a threshold.", "threshold_shift_of_all_cells_V": {"mean": -0.096, "standard_error": 0.076, "cells": 128, "mean_from_the_stack_with_no_layer": 0.169}, "r2SCAN": {"vacuum_step_hafnia_less_silica_eV": -1.712, "slab_gap_eV": 3.891, "highest_filled_state_shares": {"O": 0.93, "Si": 0.0, "Hf": 0.02, "Eu": 0.03, "Ga": 0.01}, "lowest_empty_state_shares": {"O": 0.15, "Si": 0.0, "Hf": 0.83, "Eu": 0.0, "Ga": 0.02}, "threshold_shift_V": 0.095, "largest_force_left_eV_per_angstrom": 0.134, "dopants": {"Eu": {"effective_coordination_number": 5.17, "oxygen_bond_angstrom": 2.277, "share_of_its_oxygens_on_Si": 0.64, "share_of_its_oxygens_on_Hf": 0.45}, "Ga": {"effective_coordination_number": 4.38, "oxygen_bond_angstrom": 1.902, "share_of_its_oxygens_on_Si": 0.19, "share_of_its_oxygens_on_Hf": 0.85}}, "Si_O_Si_bridges": 41, "oxygens_on_one_Si": 14, "O_O_bonds": 0}, "structure_from_the_learned_potentials": {"cell_angstrom": [10.5, 10.5, 29.0], "elements": "O O O O Si O Si O O O O O Si O O Si Si Si O Si Si O O O Si O Si O O Si O O O Si O O O O O Si Si O O Si O O O O O Si Si O O O O O O Si Si O Si O O O Si Si O O Si O O Si O O Hf Hf O O O O O O O O O Hf Hf O Hf O Hf Hf Hf Hf O O Hf O Hf O O O O O O O O Hf Hf O Hf Hf Hf O O O Hf O O O O O O Hf O Hf O O O O O O Hf Hf O O O Hf O O O O Hf Hf O Eu O O O Ga O O Ga Ga O O O O Ga Ga O O Ga Eu", "tags": "10110000110111101011100100001110110111110001000101110100000011100101001011211212112221121211122221221211121222221122222121121111121221211112221211111111111111111111", "positions_angstrom": [[2.309, 10.037, 12.2], [8.443, 6.073, 7.92], [4.705, 3.51, 14.429], [4.872, 9.526, 11.722], [9.724, 2.888, 8.401], [2.887, 0.908, 8.106], [4.263, 3.494, 7.074], [10.034, 6.24, 5.91], [0.502, 9.802, 10.177], [0.311, 1.176, 11.975], [4.219, 4.968, 6.407], [9.604, 6.396, 10.472], [3.415, 1.794, 9.348], [5.223, 6.117, 10.233], [9.464, 4.997, 12.884], [7.697, 0.242, 5.931], [0.488, 1.012, 10.353], [8.454, 5.959, 6.287], [6.51, 0.98, 11.916], [2.058, 5.013, 11.844], [4.442, 3.554, 12.842], [3.634, 6.554, 8.268], [2.22, 6.694, 6.104], [1.149, 6.318, 12.192], [1.938, 1.7, 7.019], [7.77, 4.581, 5.697], [6.352, 8.117, 6.191], [4.83, 7.526, 6.046], [7.504, 4.838, 10.064], [5.675, 0.128, 10.877], [5.59, 4.003, 11.8], [3.028, 2.708, 6.318], [8.907, 8.754, 9.05], [8.842, 5.458, 9.385], [8.655, 2.882, 7.214], [8.468, 2.423, 12.589], [5.201, 9.0, 19.95], [3.209, 7.843, 10.711], [9.712, 1.747, 9.625], [7.616, 1.123, 13.085], [7.491, 9.409, 8.574], [9.236, 10.458, 5.488], [0.541, 7.594, 8.005], [2.607, 8.301, 14.841], [6.641, 9.567, 5.459], [3.904, 3.24, 8.666], [10.012, 4.357, 9.036], [6.677, 9.879, 9.86], [6.643, 8.289, 7.773], [3.704, 6.493, 9.895], [6.322, 5.318, 11.131], [5.21, 6.208, 15.086], [7.672, 0.173, 7.565], [3.425, 8.098, 13.429], [0.144, 10.117, 7.772], [0.609, 8.67, 5.604], [5.844, 3.1, 6.903], [0.024, 8.908, 8.853], [0.727, 7.261, 6.404], [7.322, 1.73, 5.379], [10.018, 6.289, 12.06], [1.16, 3.701, 12.008], [2.722, 5.283, 10.394], [1.306, 0.767, 5.847], [0.179, 10.134, 6.142], [3.441, 8.863, 12.0], [0.671, 2.4, 7.82], [9.475, 7.591, 12.821], [3.73, 6.478, 6.671], [7.495, 7.1, 5.645], [4.663, 1.058, 10.011], [7.357, 3.101, 6.285], [7.358, 4.63, 15.366], [2.228, 2.077, 19.563], [7.506, 7.197, 23.193], [1.003, 3.693, 19.523], [6.873, 1.55, 14.471], [8.654, 1.947, 23.621], [7.931, 1.309, 17.312], [8.98, 3.698, 21.808], [4.971, 2.056, 19.784], [1.282, 1.894, 14.216], [3.404, 5.444, 23.618], [1.006, 3.694, 21.615], [0.967, 8.946, 23.574], [1.014, 0.268, 19.427], [6.243, 5.686, 16.705], [8.655, 8.945, 23.621], [6.297, 3.504, 19.473], [6.255, 3.699, 21.608], [4.114, 8.964, 17.89], [10.134, 3.063, 13.257], [1.018, 7.036, 19.481], [7.506, 3.697, 23.194], [3.41, 8.951, 23.617], [6.214, 8.948, 23.562], [4.846, 8.949, 22.088], [1.667, 4.305, 15.83], [10.098, 8.948, 22.099], [3.409, 1.948, 23.617], [5.364, 7.273, 17.997], [3.725, 3.697, 21.8], [8.584, 10.371, 13.32], [2.861, 7.531, 18.742], [0.22, 8.906, 19.879], [3.73, 7.198, 21.808], [1.204, 9.035, 14.659], [4.845, 1.949, 22.087], [7.509, 0.196, 23.194], [0.965, 1.949, 23.576], [10.097, 1.948, 22.1], [2.259, 3.696, 23.198], [6.585, 0.229, 19.389], [7.707, 9.105, 19.249], [8.978, 7.2, 21.803], [6.209, 5.448, 23.565], [2.259, 7.197, 23.199], [6.256, 7.196, 21.606], [1.008, 7.2, 21.614], [10.418, 3.383, 17.838], [3.729, 0.2, 21.801], [5.233, 5.388, 19.902], [2.281, 5.189, 19.336], [2.264, 0.197, 23.2], [0.219, 6.865, 17.634], [6.668, 7.462, 19.543], [4.222, 5.001, 17.152], [10.228, 1.889, 20.018], [6.526, 3.691, 17.552], [0.961, 5.452, 23.566], [2.862, 2.044, 16.907], [8.652, 5.45, 23.618], [4.843, 5.447, 22.09], [1.062, 2.347, 16.233], [6.213, 1.95, 23.561], [2.775, 10.215, 18.737], [10.339, 5.436, 20.036], [7.614, 2.678, 15.849], [5.197, 0.244, 17.944], [8.982, 0.197, 21.808], [1.008, 0.196, 21.619], [6.257, 0.196, 21.608], [3.656, 5.023, 15.208], [10.093, 5.45, 22.093], [9.561, 2.763, 15.234], [10.479, 9.52, 12.984], [6.889, 6.268, 12.247], [7.622, 2.029, 19.703], [9.655, 6.038, 15.491], [2.184, 1.384, 12.643], [0.265, 0.84, 17.645], [3.535, 8.911, 16.029], [3.642, 1.445, 18.435], [0.829, 5.93, 16.028], [7.757, 6.091, 18.479], [3.722, 2.232, 12.303], [7.473, 7.288, 16.163], [2.329, 6.721, 15.304], [8.934, 6.706, 17.095], [3.851, 5.91, 18.702], [3.304, 4.855, 12.934], [2.002, 1.701, 10.235], [9.261, 1.902, 18.372], [7.876, 6.409, 14.097]]}, "structure_after_r2SCAN": {"cell_angstrom": [10.5, 10.5, 29.0], "elements": "O O O O Si O Si O O O O O Si O O Si Si Si O Si Si O O O Si O Si O O Si O O O Si O O O O O Si Si O O Si O O O O O Si Si O O O O O O Si Si O Si O O O Si Si O O Si O O Si O O Hf Hf O O O O O O O O O Hf Hf O Hf O Hf Hf Hf Hf O O Hf O Hf O O O O O O O O Hf Hf O Hf Hf Hf O O O Hf O O O O O O Hf O Hf O O O O O O Hf Hf O O O Hf O O O O Hf Hf O Eu O O O Ga O O Ga Ga O O O O Ga Ga O O Ga Eu", "tags": "10110000110111101011100100001110110111110001000101110100000011100101001011211212112221121211122221221211121222221122222121121111121221211112221211111111111111111111", "positions_angstrom": [[2.401, 10.129, 12.155], [8.443, 6.073, 7.92], [4.894, 3.638, 14.424], [4.957, 9.562, 11.721], [9.724, 2.888, 8.401], [2.887, 0.908, 8.106], [4.263, 3.494, 7.074], [10.034, 6.24, 5.91], [0.524, 9.818, 10.165], [0.338, 1.242, 11.951], [4.219, 4.968, 6.407], [9.71, 6.438, 10.411], [3.443, 1.794, 9.34], [5.281, 6.141, 10.161], [9.563, 5.069, 12.806], [7.697, 0.242, 5.931], [0.502, 1.014, 10.336], [8.454, 5.959, 6.287], [6.558, 1.049, 11.939], [2.182, 5.046, 11.859], [4.578, 3.634, 12.845], [3.634, 6.554, 8.268], [2.22, 6.694, 6.104], [1.264, 6.345, 12.184], [1.938, 1.7, 7.019], [7.77, 4.581, 5.697], [6.352, 8.117, 6.191], [4.83, 7.526, 6.046], [7.571, 4.861, 10.061], [5.738, 0.184, 10.889], [5.714, 4.094, 11.805], [3.028, 2.708, 6.318], [8.907, 8.754, 9.044], [8.889, 5.49, 9.371], [8.655, 2.882, 7.214], [8.536, 2.498, 12.601], [5.545, 9.33, 19.78], [3.278, 7.889, 10.686], [9.721, 1.745, 9.62], [7.675, 1.203, 13.103], [7.491, 9.409, 8.574], [9.236, 10.458, 5.488], [0.541, 7.594, 8.005], [2.823, 8.456, 14.857], [6.641, 9.567, 5.459], [3.904, 3.24, 8.666], [10.012, 4.357, 9.036], [6.722, 9.932, 9.866], [6.643, 8.289, 7.773], [3.757, 6.526, 9.88], [6.393, 5.398, 11.079], [5.445, 6.348, 14.98], [7.672, 0.173, 7.565], [3.507, 8.179, 13.393], [0.144, 10.117, 7.772], [0.609, 8.67, 5.604], [5.844, 3.1, 6.903], [0.024, 8.908, 8.853], [0.727, 7.261, 6.404], [7.322, 1.73, 5.379], [10.142, 6.356, 11.99], [1.309, 3.712, 12.029], [2.81, 5.3, 10.399], [1.306, 0.767, 5.847], [0.179, 10.134, 6.142], [3.51, 8.931, 11.96], [0.671, 2.4, 7.82], [9.619, 7.69, 12.712], [3.73, 6.478, 6.671], [7.495, 7.1, 5.645], [4.689, 1.078, 10.021], [7.357, 3.101, 6.285], [7.576, 4.804, 15.28], [2.598, 2.447, 19.387], [7.923, 7.542, 23.039], [1.336, 4.033, 19.381], [6.991, 1.675, 14.509], [9.07, 2.293, 23.466], [8.139, 1.494, 17.342], [9.397, 4.044, 21.654], [5.394, 2.393, 19.631], [1.374, 1.974, 14.153], [3.82, 5.789, 23.464], [1.423, 4.04, 21.461], [1.384, 9.292, 23.419], [1.378, 0.605, 19.303], [6.477, 5.897, 16.607], [9.072, 9.291, 23.467], [6.701, 3.881, 19.377], [6.671, 4.045, 21.454], [4.43, 9.292, 17.781], [10.207, 3.147, 13.217], [1.328, 7.38, 19.326], [7.923, 4.043, 23.04], [3.826, 9.296, 23.463], [6.63, 9.294, 23.408], [5.262, 9.295, 21.933], [1.853, 4.489, 15.654], [10.514, 9.293, 21.944], [3.825, 2.293, 23.463], [5.619, 7.551, 17.871], [4.142, 4.043, 21.646], [8.623, 10.433, 13.333], [3.16, 7.899, 18.644], [0.572, 9.26, 19.752], [4.146, 7.543, 21.654], [1.377, 9.128, 14.771], [5.262, 2.295, 21.933], [7.926, 0.541, 23.04], [1.381, 2.294, 23.421], [10.514, 2.294, 21.946], [2.676, 4.041, 23.044], [6.984, 0.624, 19.11], [8.009, 9.426, 19.019], [9.395, 7.546, 21.648], [6.625, 5.794, 23.411], [2.676, 7.543, 23.044], [6.672, 7.541, 21.452], [1.424, 7.546, 21.46], [10.706, 3.687, 17.718], [4.145, 0.546, 21.647], [5.562, 5.723, 19.789], [2.576, 5.544, 19.156], [2.68, 0.542, 23.045], [0.456, 7.144, 17.531], [6.966, 7.811, 19.384], [4.502, 5.209, 17.1], [10.63, 2.227, 19.893], [6.8, 3.914, 17.442], [1.378, 5.797, 23.412], [3.123, 2.314, 16.723], [9.068, 5.796, 23.463], [5.259, 5.792, 21.935], [1.301, 2.547, 16.115], [6.63, 2.296, 23.407], [3.112, 10.563, 18.595], [10.691, 5.762, 19.903], [7.773, 2.873, 15.797], [5.503, 0.58, 17.766], [9.398, 0.543, 21.654], [1.424, 0.542, 21.464], [6.673, 0.542, 21.454], [3.873, 5.17, 15.187], [10.51, 5.796, 21.939], [9.71, 2.916, 15.204], [10.612, 9.623, 13.066], [6.964, 6.438, 12.108], [8.03, 2.424, 19.609], [9.86, 6.295, 15.384], [2.248, 1.526, 12.518], [0.53, 1.126, 17.544], [3.822, 9.149, 15.936], [3.99, 1.803, 18.259], [1.032, 6.128, 15.943], [7.995, 6.313, 18.407], [3.843, 2.324, 12.311], [7.655, 7.528, 16.123], [2.622, 6.89, 15.387], [9.164, 6.958, 16.997], [4.169, 6.267, 18.59], [3.435, 4.933, 12.938], [2.038, 1.711, 10.25], [9.565, 2.229, 18.28], [7.947, 6.644, 13.984]]}, "run_times": ["melt and quench of 2 cells with the learned potential PET-MAD, 64 runs (164 atoms): 3,142 to 5,667 s each on 4 vCPUs (AMD EPYC).", "r²SCAN relaxation in VASP, 128 runs (164 atoms): 1,102 to 7,473 s each on 16 vCPUs (AMD EPYC, Intel Xeon).", "HSE06 single point in VASP, 4 runs (164 atoms): 1,458 to 1,995 s each on 16 vCPUs (AMD EPYC, Intel Xeon)."]}